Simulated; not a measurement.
{"formula": "Sr2AgSn2", "space_group": "C2/m", "property": "Mössbauer parameters", "of": {"nucleus": "119Sn"}, "method": {"name": "r²SCAN", "program": "dft", "known_error": "In our tests its isomer shifts missed 27 measured ones by 0.12 mm/s on average, and its splittings were typically a quarter off, and too large for tin(II)."}, "notes": ["The parameters are for atoms at rest. Velocities are for the γ ray of 23.87 keV. The splitting has the sign of eQVzz, for the excited level's tabulated quadrupole moment Q of −132 mb (Stone, IAEA, INDC(NDS)-0833, 2021). A site's number counts its element's sites in the structure's order.", "The isomer shift is against CaSnO₃ or SnO₂, from the density at the nucleus by a straight line that is fitted to the measured shifts of 27 sites. How well it ranks similar crystals hasn't been tested.", "Spin–orbit coupling is left out, which can move the gradients at and beside Sn. In our tests it moved some heavy elements' by next to nothing, and Bi's in Bi₂Se₃ by over half."], "values": {"sites": {"Sn1": {"isomer_shift_mm_per_s": 1.99, "quadrupole_splitting_mm_per_s": -1.08, "Vzz_1e21_V_per_m2": 12.8, "asymmetry": 0.29, "Vzz_axis": "at 70° to its shortest bond (to Ag)"}, "Sn2": {"isomer_shift_mm_per_s": 1.95, "quadrupole_splitting_mm_per_s": -1.07, "Vzz_1e21_V_per_m2": 12.9, "asymmetry": 0.17, "Vzz_axis": "along c (towards a neighbouring Sn)"}}, "mean_isomer_shift_mm_per_s": 1.97}, "structure": {"cell": {"a": 11.831, "b": 4.901, "c": 11.891, "beta": 118.14}, "sites": [["Sr", "4i", 0.0212, 0, 0.3351], ["Sr", "4i", 0.1883, 0, 0.1083], ["Ag", "4i", 0.2731, 0, 0.6547], ["Sn", "4i", 0.3599, 0, 0.4376], ["Sn", "4i", 0.4835, 0, 0.1153]], "relaxed_in": "r²SCAN", "starting_structure": "a calculated one from the Alexandria database"}, "ground_state": {"method": "r²SCAN", "program": "dft", "energy_above_hull_meV_per_atom": 15, "magnetic_order": "none"}, "notes_on_the_results": {"notes": ["By Löwdin's projections, Sn1's valence shell holds 1.40 s and 3.08 p electrons, of which the p orbital along the axis of Vzz holds 0.89 electrons, and the two across it 1.10 each on average; Sn2's valence shell holds 1.35 s and 3.15 p electrons, of which the p orbital along the axis of Vzz holds 0.88 electrons, and the two across it 1.14 each on average. These counts move charge from anions to cations, so they compare only between sites with like neighbours, and to about 0.03 electron. In our tests such counts followed large changes of a gradient, but not always those of about 10%. In a few test crystals an s electron was worth about +3.6 mm/s of shift, and a p electron −0.4."]}, "run_times": {"this_property": ["r²SCAN single point with electric field gradients, 2 runs (10 atoms): 22 s (756 k-points) and 43 s (1,512 k-points) on 16 vCPUs (AMD EPYC).", "r²SCAN single point (10 atoms, 300 k-points): 17 s on 16 vCPUs (AMD EPYC).", "Together these used 22 vCPU-minutes."]}}